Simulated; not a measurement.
{"material": "amorphous Ta₇₁Hf₂₉ oxide", "nominal_atomic_percent": {"Hf": 8.64, "O": 70.19, "Ta": 21.16}, "how_its_cells_were_made": "The learned potential PET-MAD-S 1.6 cooled 6 melts of about 104 atoms (starting temperature 4200 to 4500 K) at 92 to 99 K/ps, with its pressure corrected to DFT's, to 45% of their starting temperature, and then to 300 K in a few ps. VASP, in r²SCAN+rVV10 without spin, then relaxed each glass's atoms and volume at 0 K. Springs kept the hot anions from pairing. So fast a quench leaves more disorder than a real glass has, and the composition may really crystallise or unmix.", "cell": "Number 3 of 6. One cell's values scatter about the glass's.", "atoms_in_the_cell": {"Hf": 9, "O": 73, "Ta": 22}, "structure": {"method": "A learned potential's quench, last relaxed in r²SCAN+rVV10 by our DFT code.", "cubic_cell_side_angstrom": 11.08, "positions_angstrom": {"Hf": [[6.16, 2.45, 9.13], [10.75, 2.7, 4.34], [1.4, 0.3, 5.57], [1.63, 6.91, 0.97], [9.35, 10.92, 3.3], [4.88, 7.91, 8.36], [2.78, 4.55, 9.49], [1.85, 4.53, 5.89], [3.31, 4.68, 2.45]], "O": [[2.36, 6.45, 5.49], [1.27, 2.46, 5.48], [5.02, 6.82, 6.58], [6.87, 8.17, 7.56], [5.87, 2.43, 4.75], [4.74, 3.75, 9.75], [3.61, 9.85, 1.2], [10.38, 1.59, 2.64], [9.48, 3.28, 0.2], [6.02, 10.02, 0.45], [7.24, 3.93, 10.07], [4.93, 8.81, 3.04], [10.78, 7.28, 4.3], [10.61, 0.58, 4.83], [2.14, 0.16, 3.23], [8.8, 9.15, 4.45], [5.06, 5.44, 3.2], [4.16, 6.08, 9.18], [2.67, 11.01, 9.37], [5.57, 2.38, 7.24], [4.57, 2.96, 2.24], [7.47, 0.72, 6.52], [6.86, 1.56, 1.1], [0.51, 9.4, 5.81], [5.11, 10.02, 7.79], [2.01, 2.97, 2.57], [3.25, 3.61, 7.24], [3.77, 7.06, 1.17], [1.15, 0.58, 7.45], [1.64, 5.71, 2.72], [6.69, 7.59, 1.91], [9.06, 0.6, 1.03], [1.28, 6.24, 10.03], [2.79, 4.84, 0.45], [7.55, 10.11, 2.56], [3.42, 3.91, 4.65], [7.95, 1.45, 3.47], [8.79, 6.85, 6.31], [2.89, 9.44, 5.07], [0.91, 8.72, 0.18], [3.31, 1.23, 0.47], [6.24, 5.39, 0.8], [8.93, 9.58, 10.96], [0.19, 4.7, 4.74], [1.93, 2.7, 9.51], [1.31, 5.03, 7.83], [6.87, 4.53, 5.89], [10.45, 2.04, 8.92], [6.76, 5.75, 8.32], [5.51, 0.75, 9.94], [0.68, 0.59, 0.09], [4.15, 8.87, 10.13], [7.53, 10.23, 9.07], [10.03, 3.9, 2.72], [6.27, 9.67, 5.24], [9.14, 2.93, 5.46], [9.04, 9.51, 7.07], [6.03, 7.4, 10.29], [8.68, 6.01, 3.01], [10.74, 10.33, 9.29], [9.76, 7.53, 9.24], [4.77, 0.58, 2.99], [6.85, 6.99, 4.45], [3.41, 1.02, 5.63], [7.32, 3.69, 2.53], [7.95, 1.5, 9.84], [7.89, 3.03, 7.87], [9.86, 4.85, 8.87], [0.27, 7.37, 7.1], [2.93, 8.27, 7.74], [10.79, 6.49, 1.37], [1.95, 8.29, 2.64], [10.67, 9.87, 2.29]], "Ta": [[7.45, 2.6, 6.06], [9.1, 3.19, 9.41], [3.13, 9.53, 3.12], [4.04, 10.76, 10.54], [6.8, 5.65, 2.58], [6.81, 8.79, 3.66], [7.51, 0.02, 10.99], [6.12, 1.9, 2.84], [8.91, 2.54, 1.82], [3.12, 1.54, 2.25], [6.78, 10.06, 7.05], [5.92, 5.41, 9.97], [0.02, 6.24, 8.66], [4.17, 2.64, 5.91], [5.14, 8.24, 0.79], [9.26, 9.31, 8.94], [9.91, 8.21, 5.69], [2.0, 8.1, 6.2], [10.57, 5.79, 3.09], [6.82, 6.33, 6.4], [1.06, 1.09, 9.26], [10.82, 10.1, 0.46]]}}, "density": {"method": "The volume that VASP's r²SCAN+rVV10 gave after the learned potential's quench.", "known_error": "It was 4% from the measured density (root mean square) in 45 oxide glasses and dense films.", "g_per_cm3": 8.25}, "thermal_conductivity": {"method": "Calculated by the harmonic theory of Allen and Feldman, in r²SCAN+rVV10 without spin, by our plane-wave PAW DFT code. That relaxed the cell's atoms again at its volume, to 0.003 eV/Å, and found its force constants by perturbation theory, at 500 eV and Γ. They were interpolated to 4×4×4 wavevectors, with the long-ranged forces of the Born charges. A mode's diffusivity sums its couplings to the others by the heat flux, and we gave that sum's delta function a Gaussian's standard deviation of 1 meV, which is four spacings of the lower half of the modes. The modes have Bose–Einstein statistics, and the structure is frozen at every temperature. Anharmonicity, the long free paths of sound waves, any electrons' heat and a film's interfaces are left out.", "known_error": "It usually reads low, and it failed its check on films. For about 55 bulk oxide glasses at room temperature, it gave a median 0.8 of the measured value, and 0.65 to 1.1 for eight in ten. About a quarter of those were measured as diffusivities, which we multiplied by our own heat capacities. For 19 oxide and nitride films the median was 0.8 too, but that range was 0.5 to 1.6, and it predicted the changes between one laboratory's films no better than assuming none. In–Zn and In–Ga–Zn oxides read 0.45 to 0.75, and no oxide of Hf or Zr could be checked. Other temperatures are nearly unchecked, and the cold values can be much lower still, as Si₃N₄'s was at 100 K.", "at_300_k_w_per_m_k": 0.742, "along_x_y_and_z_at_300_k_w_per_m_k": [0.703, 0.808, 0.714], "by_temperature_w_per_m_k": {"100 K": 0.382, "150 K": 0.516, "200 K": 0.615, "250 K": 0.688, "300 K": 0.742, "400 K": 0.812, "500 K": 0.854, "600 K": 0.88}}, "dielectric_response": {"method": "Perturbation theory in r²SCAN+rVV10 by our DFT code, on a shifted 2×2×2 mesh, with the ions' part from the harmonic modes at Γ. One soft mode can dominate that part in a cell.", "known_error": "These weren't themselves checked against measurements. In 356 oxide cells both constants were a median 2% above those of a method in VASP, whose static constant erred by about 25% against measured oxides. That one was 1.6 to 1.8 times too high for five of nine films with much La or Zr, and only 0.4 to 0.6 of the four highest measured constants, those of Nb₂O₅, SrTa₂O₆, LaLuO₃ and a bismuth borate.", "electronic_dielectric_constant": 4.42, "static_dielectric_constant": 21.6, "mean_born_charges_e": {"Hf": 5.36, "O": -2.51, "Ta": 6.14}}, "run_times": ["r²SCAN+rVV10 relaxation, perturbation theory with a field and Allen–Feldman sums in our DFT code (104 atoms): 745 s on 16 vCPUs (AMD EPYC)."]}